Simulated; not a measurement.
{"step": "CHCHO* → HCO* + CH*", "face": "Ir(111)", "about": "Part of a network of reactions for the thermal atomic layer deposition of Ir on itself. The slab was cut from the crystal at rev-vdW-DF2's lattice (a = 3.859 Å), and is 11.1 Å thick, with its lowest 67% of atoms held. In rev-vdW-DF2's tests of this slab with Cl, CO and an adatom, a finer k-mesh than the energies' moved an energy of adsorption by up to 0.02 eV (1.0%), a wider cell (where the site was the same) by 0.05 eV (2.3%), and more held layers by 0.06 eV (2.9%), where the percentages are of those energies' mean size.", "method": "Plane-wave PAW DFT in our DFT code. rev-vdW-DF2 made the structures and vibrations, from starts that learned potentials proposed, and r²SCAN+rVV10, optB88-vdW and RPBE are single points on those structures. optB88-vdW is close kin to rev-vdW-DF2, so their agreement shows little, and RPBE has no dispersion, so it binds large fragments too weakly. A star marks what is adsorbed. Each fragment is alone in its cell on a clean face, where a film that grows is crowded and rough. Energies are electronic, with no zero-point energy unless they say so. The slab is Ir96, with its lowest 64 atoms held, in a cell of 1.03 nm² by 27.5 Å, with a dipole correction. Its k-mesh is 2×2 shifted for structures and 3×3 shifted for energies, which are extrapolated from a Gaussian smearing of 0.2 eV. Each energy had a search for lower electronic states. rev-vdW-DF2's also tested for a magnet, and the other methods have spin only where it found one. Wavenumbers are with the slab held still, so by the reduced mass the stretch of a bond to one of its atoms is too low, by up to about half where that atom is much the lighter. Reactants and products are each at their lowest found, and apart, from runs that aren't among those timed here. Atoms count as bonded within 1.22 times the sum of their covalent radii plus 0.1 Å, and hollows of different stacking aren't told apart.", "search": "The learned potential PET-MAD began 18 scans and 40 guesses with the bonds half made, and refined the lowest, which it also tried at 24 other places. DFT tried 2 of the lowest paths, and a lower one may exist. Moves between sites and conformers are taken to be faster than the step. One calculator jumped between all these structures, which is the likely cause of any warning on its trajectory's energy.", "known_errors": ["Against 15 barriers of small molecules on Ru, Rh, Ir and NiAl, derived from measurements (three are those of functionals that match molecular beams, one of them RPBE), the mean absolute error was 0.41 eV (46% of the mean size) in rev-vdW-DF2, 0.50 (55%) in r²SCAN+rVV10, 0.35 (39%) in optB88-vdW and 0.16 (18%) in RPBE. On average rev-vdW-DF2 put the 7 from the gas 0.56 eV (77%) too low, the 5 splittings on the surface 0.29 eV (31%) too low and the 3 recombinations 0.28 eV (22%) too high. In rev-vdW-DF2, 29 differences between them of over 0.2 eV (0.87 on average) were 58% off, and 86% had the right sign. So rev-vdW-DF2 missed our pass mark (0.2 eV and 25%, with differences under 50% off and 85% right in sign). RPBE met it. Trends between faces are barely tested. No measured case had a halogen, a precursor or a large ligand, or was on Mo or a silicide.", "A random 162 steps were searched again on PET-MAD alone, about three times as hard and from another seed. In rev-vdW-DF2 its top was over 0.1 eV lower (about 14% of a typical barrier) in 24, and that much higher in 11. Only 10 of the lower ones were converged saddles that lead to the products, and those were at most 0.5 eV lower.", "As a test of the program alone, VASP made r²SCAN+rVV10 single points on the same structures for 1099 steps of smaller fragments without spin. Its barriers differed from our DFT code's by a mean 0.004 eV (0.6% of their mean size), and by at most 0.03."], "outcome": "The top is a saddle that was converged on DFT's forces, with a negative curvature along its mode. DFT relaxations from its two sides gave the structures before and after it. Those could stop at 0.05 eV/Å, so either may be a shelf and no true minimum.", "top_above_the_reactants_eV": {"rev-vdW-DF2": 0.6, "r²SCAN+rVV10": 0.59, "optB88-vdW": 0.69, "RPBE": 0.66, "range": "0.10 eV, 16% of their mean size (0.10 eV without RPBE)"}, "reaction_energy_eV": {"rev-vdW-DF2": -0.42, "r²SCAN+rVV10": -0.5, "optB88-vdW": -0.36, "RPBE": -0.4, "range": "0.14 eV, 33% of their mean size (0.14 eV without RPBE)", "signs": "agree"}, "rates": {"about": "By transition-state theory, at kT/h over the highest in free energy of the top and the two sides, with no tunnelling, diffusion or count of equivalent paths. Where two fragments meet, a constant is per site, and is to be multiplied by both coverages. The adsorbate's atoms vibrate harmonically on a rigid slab, with imaginary modes and those under 50 cm⁻¹ raised to that, which understates the entropy of what is loosely bound.", "°C": [200, 300, 400], "forward": {"rev-vdW-DF2_zero_point_change_to_the_top_eV": -0.09, "rev-vdW-DF2_prefactor_over_the_top_at_300_°C_per_s": "3.9e+12", "log10_rate_constant_per_s": {"rev-vdW-DF2": [7.0, 8.1, 8.8], "r²SCAN+rVV10": [7.2, 8.2, 8.9], "optB88-vdW": [6.1, 7.3, 8.1], "RPBE": [6.4, 7.5, 8.3], "range": [1.1, 0.9, 0.8], "range_without_RPBE": [1.1, 0.9, 0.8]}}, "backward": {"rev-vdW-DF2_zero_point_change_to_the_top_eV": -0.01, "rev-vdW-DF2_prefactor_over_the_top_at_300_°C_per_s": "3.6e+12", "log10_rate_constant_per_s": {"rev-vdW-DF2": [1.8, 3.7, 5.0], "r²SCAN+rVV10": [1.0, 3.1, 4.5], "optB88-vdW": [1.4, 3.4, 4.8], "RPBE": [1.4, 3.3, 4.7], "range": [0.8, 0.6, 0.5], "range_without_RPBE": [0.8, 0.6, 0.5]}}}, "in_rev-vdW-DF2": {"apart": {"CHCHO*": "C to 2 Ir; O to 1 Ir", "CH*": "C to 3 Ir", "HCO*": "C to 1 Ir; O to 1 Ir"}, "along_the_path": {"before": {"eV_against_the_top_on_the_structures_mesh": -0.61, "parting_C1–C3_Å": 1.43, "bonded": "C to 2 Ir; O to 1 Ir"}, "top": {"eV_against_the_top_on_the_structures_mesh": 0.0, "parting_C1–C3_Å": 1.77, "bonded": "C to 3 Ir; C to 1 Ir; O to 1 Ir"}, "after": {"eV_against_the_top_on_the_structures_mesh": -0.82, "parting_C1–C3_Å": 2.96, "bonded": "C to 3 Ir; C to 2 Ir; O to 1 Ir"}}, "at_the_top": {"bonds_to_the_slab_Å": {"C1–Ir(s)": [2.01, 2.12, 2.15], "C3–Ir(s)": [2.04], "O5–Ir(s)": [2.1]}, "own_bonds_Å": {"C1–H2": 1.1, "C1–C3": 1.77, "C3–H4": 1.1, "C3–O5": 1.29}, "bader_charge_e": -0.58, "bader_charges_e": {"C1": -0.43, "H2": 0.12, "C3": 0.65, "H4": 0.09, "O5": -0.99}, "work_function_eV": {"clean": 5.75, "with_it": 5.3}, "d_band_centre_of_the_bonded_atoms_when_clean_eV": -2.13, "largest_move_of_a_slab_atom_Å": 0.2, "wavenumbers_cm-1": "496i 198 256 384 411 455 553 616 677 858 936 1226 1247 2960 2972", "structure_Å": "C1 0.00 0.00 1.42; H2 -0.11 -0.52 2.38; C3 0.99 1.34 2.03; H4 1.51 1.02 2.95; O5 0.43 2.50 2.07; Ir(s) 0.13 -1.67 0.06; Ir(s) -1.33 0.67 0.07; Ir(s) 1.57 0.71 0.18; Ir(s) 0.11 3.07 0.08"}}, "run_times": ["a search for a fragment's poses with the learned potential PET-MAD (101 atoms): 219 s on 16 vCPUs (AMD EPYC).", "a search for a step's saddles with the learned potential PET-MAD (101 atoms): 1,024 s on 16 vCPUs (AMD EPYC).", "rev-vdW-DF2 search for a saddle and its ends in our DFT code, with the learned potential PET-MAD choosing the steps (101 atoms): 785 s on 16 vCPUs (AMD EPYC).", "rev-vdW-DF2 relaxation of a slab in our DFT code (96 atoms): 58 s on 16 vCPUs (AMD EPYC).", "rev-vdW-DF2 single point on a slab in our DFT code, with a search for lower electronic states, 3 runs (96 to 101 atoms): 30 to 457 s each on 16 vCPUs (AMD EPYC).", "r²SCAN+rVV10 single point on a slab in our DFT code, with a search for lower electronic states, 2 runs (96 to 101 atoms): 206 to 232 s each on 16 vCPUs (AMD EPYC).", "optB88-vdW single point on a slab in our DFT code, with a search for lower electronic states, 2 runs (96 to 101 atoms): 52 to 62 s each on 16 vCPUs (AMD EPYC).", "RPBE single point on a slab in our DFT code, with a search for lower electronic states, 2 runs (96 to 101 atoms): 39 to 54 s each on 16 vCPUs (AMD EPYC).", "rev-vdW-DF2 force constants of an adsorbate by finite differences in our DFT code (101 atoms): 728 s on 16 vCPUs (AMD EPYC)."]}